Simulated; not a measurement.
{"formula": "Mg2AuInS4", "space_group": "I-42m", "property": "Raman spectrum", "method": {"name": "harmonic modes at Γ, from force constants, Born charges and Raman tensors by perturbation theory in r²SCAN, with Placzek's formula for a powder's areas at 532 nm and 300 K, off resonance", "program": "The DFT code, with our own scripts for the modes, their symmetries and their areas", "known_error": "In our tests on 40 insulators, half of 110 measured Raman lines were met within 1.4%, and nine in ten within 7%; the line of largest area was the one that is measured strongest in 8 of 10 crystals (whose spectra we took from memory), and no efficiency was set against a measured one."}, "notes": ["Strongest means of largest area. Widths aren't calculated, and a narrow line may stand taller.", "A mode whose frequency is imaginary or zero has no Raman strength.", "Only a few kinds of bond are examined in naming a mode's motion, so it may also stretch others.", "A negative frequency is an imaginary one.", "Stability away from Γ wasn't calculated.", "The values leave out spin–orbit coupling.", "The remaining notes are on the crystal's structure and ground state.", "The gap in r²SCAN is typically 20 to 30% too narrow, by our tests.", "With spin–orbit coupling a gap in r²SCAN is usually too narrow, so it needn't be nearer the real one than the gap without."], "caution": "Some of these results are doubtful; see the notes after them.", "structure": {"cell": {"a": 5.773, "c": 11.212}, "sites": [["Mg", "4d", 0, 0.5, 0.25], ["Au", "2a", 0, 0, 0], ["In", "2b", 0, 0, 0.5], ["S", "8i", 0.2454, 0.2454, 0.3708]], "relaxed_in": "r²SCAN", "starting_structure": "a calculated one from the Alexandria database"}, "values": {"lines_allowed_by_symmetry": 14, "strongest_line_cm-1": 262, "strongest_line_percent_of_area": 30, "strongest_line_efficiency_1e-9_per_cm_per_sr": 1200, "total_efficiency_1e-9_per_cm_per_sr": 4200, "lines": [{"frequency_cm-1": -19, "symmetry": "E", "area_percent_of_strongest": null, "kinetic_energy_and_motion": "Au 53%, S 23%, Mg 15%"}, {"frequency_cm-1": -19, "symmetry": "B2", "area_percent_of_strongest": null, "kinetic_energy_and_motion": "Au 57%, In 27%"}, {"frequency_cm-1": 107, "symmetry": "E", "area_percent_of_strongest": 27, "kinetic_energy_and_motion": "In 48%, S 28%, Mg 23%"}, {"frequency_cm-1": 136, "symmetry": "B1", "area_percent_of_strongest": 1, "kinetic_energy_and_motion": "Mg 59%, S 41%"}, {"frequency_cm-1": 164, "symmetry": "B2", "area_percent_of_strongest": 75, "kinetic_energy_and_motion": "S 57%, In 33%"}, {"frequency_cm-1": 189, "symmetry": "E", "area_percent_of_strongest": 8, "kinetic_energy_and_motion": "S 73%, Mg 22%"}, {"frequency_cm-1": 262, "symmetry": "A1", "area_percent_of_strongest": 100, "kinetic_energy_and_motion": "S 100%"}, {"frequency_cm-1": 281, "symmetry": "E", "area_percent_of_strongest": 2, "kinetic_energy_and_motion": "S 52%, Mg 30%, In 18%; stretches In–S"}, {"frequency_cm-1": 299, "symmetry": "B2", "area_percent_of_strongest": 17, "kinetic_energy_and_motion": "Mg 48%, S 41%"}, {"frequency_cm-1": 313, "symmetry": "A1", "area_percent_of_strongest": 96, "kinetic_energy_and_motion": "S 100%; stretches In–S"}, {"frequency_cm-1": 333, "symmetry": "B2", "area_percent_of_strongest": 2, "kinetic_energy_and_motion": "S 64%, Mg 31%; stretches In–S and Mg–S"}, {"frequency_cm-1": 333, "symmetry": "E", "area_percent_of_strongest": 7, "kinetic_energy_and_motion": "Mg 49%, S 49%; stretches Mg–S"}, {"frequency_cm-1": 338, "symmetry": "B1", "area_percent_of_strongest": "<1", "kinetic_energy_and_motion": "S 59%, Mg 41%; stretches Mg–S"}, {"frequency_cm-1": 348, "symmetry": "E", "area_percent_of_strongest": "<1", "kinetic_energy_and_motion": "Mg 51%, S 49%; stretches Mg–S"}], "optical_modes_by_where_symmetry_allows_them": {"Raman": "2A1 + 2B1", "Raman and infrared": "4B2 + 6E", "neither Raman nor infrared": "A2"}, "mean_electronic_permittivity": 5.57}, "ground_state": {"method": "r²SCAN", "program": "dft", "energy_above_hull_meV_per_atom": 90, "magnetic_order": "none"}, "notes_on_the_results": {"notes": ["The line at 313 cm⁻¹ is 96% as strong as the strongest, so a small error could make them change places.", "In the vibration at 262 cm⁻¹, with the largest move of an atom taken as 0.1 Å, the first-order changes of length include +0.04 Å for Mg–S (2.45 Å long), +0.02 Å for In–S (2.47 Å long) and −0.10 Å for Au–S (2.53 Å long).", "With a least direct gap of only 1.57 eV in r²SCAN, the Raman strengths are rough, and in our test a gap of 1.2 eV gave ZnO the wrong strongest line. They grow fast as a gap narrows, so any error in the gap shows in them, and a laser of 2.33 eV that is near the real gap, or above it, gives other strengths, by resonance.", "The lowest frequency is too near zero to tell whether the crystal would distort, since for such a vibration a real one under 20 cm⁻¹ can't be told from an imaginary one.", "Polar modes are given at their transverse frequencies, with only the Raman area that is scattered within about 15 cm⁻¹ of those. Their longitudinal and oblique waves scatter at other frequencies, up to 389 cm⁻¹, and are left out of the lines, the total and the shares."]}, "run_times": {"this_property": ["r²SCAN DFPT Γ-point phonons, permittivity and Born charges with their ground state (8 atoms, 75 k-points, 7×7×7 k-mesh for the density and further k-points of its own for the field's response): 48 s on 16 vCPUs (Intel Xeon).", "r²SCAN DFPT Γ-point phonons with their ground state (8 atoms, 392 k-points): 88 s on 16 vCPUs (Intel Xeon).", "r²SCAN DFPT Raman tensors and χ⁽²⁾ with their ground state (8 atoms, 4×4×4 k-mesh, 9×9×9 k-mesh for the density and further k-points of its own for the field's response): 4.7 min on 16 vCPUs (Intel Xeon).", "Together these used 1.8 vCPU-hours."]}}